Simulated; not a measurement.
{"formula": "BaAg2MnV2O8", "space_group": "P-3", "property": "magnetic ground state among collinear orders", "method": {"name": "r²SCAN+U (U = 1.7 eV on Mn and 1 eV on V)", "program": "dft", "known_error": "On oxides and halides with a U in our tests, it told rightly whether a magnet has a net moment or is an antiferromagnet in 158 of 184, missed measured ordered moments by 0.3 μB on average, and gave an order to 10 of 11 that really have none."}, "notes": ["The moments are spins alone, and a site's is that within a sphere whose radius is about 0.4 of its atom's shortest bond.", "In our tests on oxides, the gap in r²SCAN with a U missed measured ones by 0.5 eV on average, and was about as often too wide as too narrow."], "caution": "Some of these results are doubtful; see the notes after them.", "values": {"magnetic_order": "ferromagnetic", "kind_of_order_is_decided_in_this_method": false, "net_moment_μB_per_formula_unit": 5.0, "magnetisation_T": 0.3, "site_moments_μB": {"Mn": 4.18, "V": 0.09}, "list_of_orders": [{"order": "spins opposed in none of the Mn–Mn pairs at 5.56 Å and all at 7.29 Å", "energy_meV_per_magnetic_atom": 0.0}, {"order": "parallel spins", "energy_meV_per_magnetic_atom": 0}, {"order": "spins opposed in 2/3 of the Mn–Mn pairs at 5.56 Å and all at 7.29 Å", "energy_meV_per_magnetic_atom": 1.5}, {"order": "spins opposed in 2/3 of the Mn–Mn pairs at 5.56 Å and half at 7.29 Å", "energy_meV_per_magnetic_atom": 1.6}]}, "structure": {"cell": {"a": 5.556, "c": 7.291}, "sites": [["Ag", "2d", "1/3", "2/3", 0.318], ["Ba", "1a", 0, 0, 0], ["Mn", "1b", 0, 0, 0.5], ["V", "2d", "1/3", "2/3", 0.7547], ["O", "2d", "1/3", "2/3", 0.9846], ["O", "6g", 0.0865, 0.3365, 0.6822]], "relaxed_in": "r²SCAN+U (U = 1.7 eV on Mn and 1 eV on V)", "starting_structure": "a measured one from the Crystallography Open Database"}, "ground_state": {"method": "r²SCAN+U", "program": "dft", "energy_above_hull_meV_per_atom": 8}, "notes_on_the_results": {"notes": ["By their coarse meshes of k-points, the list's energies can be several meV off.", "The magnetic order is undecided, since the lowest states are too close to rank with confidence. One of them has opposed spins and no net moment, and the values are for another.", "This is the lowest state found from five collinear starts. The list's distances and energies, per Mn, are from rougher runs with fewer k-points, on the structure relaxed from parallel spins. With the full k-points, and relaxed only where that promised a gain, the best other state lies within 0.1 meV per Mn of it. The gap depends on the order: in r²SCAN+U and on the same k-points, another state, with opposed spins and no net moment, has a gap that is 0.06 eV wider. The list leaves out further states, from +1.7 up."]}}